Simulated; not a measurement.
{"material": "amorphous SiO₂/largely crystalline HfO₂ with an oxide layer of Ti, at 3.6×10¹⁴ cations/cm²", "family": "thinner and thicker dipole layers between amorphous silica and largely crystalline hafnia", "design": {"dopant": "Ti", "codopant": null, "share": 50, "cations": 4}, "added_cations_1e14_per_cm2": {"Ti": 3.63}, "method": "Learned potentials made this structure. NEP89 quenched the two films, and PET-MAD relaxed them, and then, with every mass set to 25 u, melted the middle of the stack at 5000 K, held it at 3200 K for 4.5 ps, cooled it to 1400 K in 9 ps and then to 100 K, and relaxed it. r²SCAN at 500 eV (PAW, Γ point, dipole correction) then relaxed it for up to 12 steps, towards 0.12 eV/Å. Atoms tagged 0 stayed where the potentials put them, and those tagged 2 moved as one body. The undoped stacks' and crystalline oxides' values were calculated beforehand in the DFT code, with the same PAW files. A threshold shift is the vacuum step of a blank, which is the same stack with a layer of HfO₂, less this stack's. The blank's layer has as many cations as this one. What HSE06 adds to the blank is taken from a blank with eight. No cell was tested for whether bonds still join the silica to the hafnia.", "check_against_measurements": "At this dose the method failed its check. With La, Al and Y, mean shifts from the blank were 0.165 V off, where predicting no shift gives 0.166, though the three came out in the measured order. From the stack with no layer, which wasn't the check's zero, they were 0.05 V off. The measured values were interpolated or scaled from other doses, and the other elements and quantities are unchecked at this one. Measured with Ti alone, in other stacks: about +0.25 V for 1 nm of its oxide (Maeng et al., Applied Physics Letters 96, 082905, 2010).", "limits": "There is no silicon channel, gate metal or fixed charge, and the layer was put at the interface by hand. The potentials have no explicit long-range electrostatics. PET-MAD's energies favour large dipoles more than r²SCAN's do, so it probably exaggerates differences between layers. The slab's free faces can set its gap. The melt's height is fixed by an assumed volume for each oxide, which the added thickness mostly repeats.", "note": "This is one small glass. Its step scatters from glass to glass by 0.6 to 1.2 V, depending on the layer, so only the mean of many is a prediction. A state's shares are as the DFT code divides it among the atoms, and another division would give other shares.", "zero_of_the_shifts": "The blank only adds HfO₂ to HfO₂, which should shift nothing, yet its vacuum step lies 0.21 ± 0.05 V from that of the stack with no layer, for an unknown cause. So the zero of these shifts is unsure by about that much, and those from the blank were mostly more negative than the measured ones. This layer's mean shift is negative from the blank and positive from the stack with no layer, so the calculation doesn't show which way it moves a threshold.", "threshold_shift_of_all_cells_V": {"mean": -0.083, "standard_error": 0.065, "cells": 126, "mean_from_the_stack_with_no_layer": 0.122}, "r2SCAN": {"vacuum_step_hafnia_less_silica_eV": -1.501, "slab_gap_eV": 3.23, "highest_filled_state_shares": {"O": 0.95, "Si": 0.0, "Hf": 0.05, "Ti": 0.0}, "lowest_empty_state_shares": {"O": 0.19, "Si": 0.01, "Hf": 0.03, "Ti": 0.77}, "threshold_shift_V": 0.441, "largest_force_left_eV_per_angstrom": 0.189, "dopants": {"Ti": {"effective_coordination_number": 4.01, "oxygen_bond_angstrom": 1.861, "share_of_its_oxygens_on_Si": 0.31, "share_of_its_oxygens_on_Hf": 0.75}}, "Si_O_Si_bridges": 41, "oxygens_on_one_Si": 14, "O_O_bonds": 0}, "structure_from_the_learned_potentials": {"cell_angstrom": [10.5, 10.5, 28.0], "elements": "O O Si O O O O Si Si O O Si O O O Si O O Si Si Si O O Si O O O Si O O Si Si O O O O O Si Si O O O Si Si O O Si O O Si O O O O O O O O O Si O Si Si O O O O Si Si O O Si Hf O O O Hf Hf O O O Hf O Hf O Hf Hf O O Hf Hf O O O O Hf O O O O Hf Hf O Hf Hf O O O O O O O O O Hf Hf Hf Hf O O O O O Hf O O Hf O O O O Hf O O O Hf Hf O O O Hf O O O Ti O O Ti O O Ti O O O O Ti", "tags": "100010111010110001101101111100110011101101010001000101011110010100001000112212121111212222222122211212122112112211121222122111111112122211221221111111111111", "positions_angstrom": [[9.706, 6.281, 9.65], [0.514, 7.755, 8.114], [7.578, 5.099, 6.153], [5.448, 2.96, 7.507], [9.168, 10.218, 11.823], [6.96, 9.418, 5.936], [8.755, 7.65, 11.668], [9.296, 6.179, 11.192], [3.04, 0.29, 9.676], [1.35, 4.02, 5.568], [3.027, 6.295, 14.648], [0.034, 3.964, 6.553], [1.778, 0.84, 10.507], [5.302, 0.991, 12.546], [3.249, 5.728, 5.799], [6.077, 6.374, 8.406], [7.47, 6.648, 5.579], [1.848, 5.704, 9.612], [1.208, 1.905, 11.585], [3.808, 7.034, 6.563], [2.668, 4.651, 10.615], [7.933, 1.755, 12.968], [5.039, 7.69, 5.734], [8.751, 1.305, 11.664], [4.797, 8.873, 12.993], [7.679, 1.345, 10.441], [6.642, 9.41, 11.471], [6.462, 5.364, 11.479], [6.71, 7.757, 7.84], [0.316, 5.029, 7.744], [7.965, 0.325, 9.215], [5.19, 10.01, 11.887], [4.504, 6.445, 7.937], [2.979, 3.756, 7.64], [4.425, 3.064, 14.18], [1.865, 3.337, 11.218], [9.533, 3.109, 14.672], [4.164, 3.02, 8.464], [4.148, 6.71, 15.722], [0.388, 2.056, 18.868], [4.05, 3.232, 5.316], [5.992, 3.902, 12.07], [5.555, 2.891, 5.901], [8.199, 9.061, 11.188], [9.461, 0.794, 8.747], [3.743, 1.508, 8.872], [9.966, 0.881, 7.217], [8.253, 9.272, 9.59], [0.534, 10.145, 6.905], [2.902, 4.169, 6.048], [2.411, 9.718, 8.644], [6.079, 6.0, 10.0], [6.595, 4.036, 5.388], [0.054, 5.711, 12.038], [0.008, 2.388, 6.941], [1.223, 8.426, 12.808], [5.993, 6.493, 12.555], [2.899, 5.572, 11.939], [4.141, 10.076, 10.654], [0.559, 6.25, 8.755], [9.084, 4.483, 5.987], [6.929, 9.074, 17.747], [1.488, 8.949, 7.558], [3.993, 3.967, 9.844], [8.576, 0.774, 6.407], [6.12, 1.372, 5.726], [6.996, 5.216, 7.688], [7.029, 0.372, 6.662], [5.898, 7.777, 13.526], [2.605, 8.134, 6.672], [6.599, 0.377, 8.286], [6.583, 7.89, 6.215], [9.973, 4.893, 15.443], [5.125, 1.911, 17.958], [6.509, 5.593, 22.676], [1.59, 0.345, 20.87], [6.977, 1.888, 17.2], [2.701, 9.092, 21.152], [5.4, 5.684, 18.84], [9.367, 3.843, 20.672], [4.519, 5.236, 16.321], [1.492, 6.406, 13.157], [9.6, 10.212, 14.395], [4.445, 3.937, 18.398], [4.067, 2.095, 22.64], [3.931, 0.439, 18.56], [0.115, 0.341, 22.257], [4.12, 0.345, 20.676], [9.316, 2.094, 22.631], [2.704, 2.094, 21.161], [7.951, 5.592, 21.148], [9.314, 5.597, 22.627], [6.511, 9.088, 22.676], [6.756, 10.364, 16.812], [1.258, 2.093, 22.684], [5.366, 0.339, 22.261], [4.118, 3.842, 20.677], [8.989, 1.285, 16.644], [1.349, 9.263, 15.319], [6.837, 3.84, 20.869], [9.566, 7.631, 18.486], [5.364, 7.34, 22.254], [6.331, 7.527, 17.485], [5.365, 3.841, 22.262], [7.953, 2.092, 21.154], [3.528, 7.626, 16.912], [8.293, 5.961, 18.818], [1.588, 3.843, 20.871], [8.144, 5.637, 16.033], [8.045, 9.161, 19.006], [9.365, 7.341, 20.665], [6.837, 0.341, 20.867], [2.766, 5.2, 18.999], [6.933, 2.167, 15.123], [3.109, 4.175, 15.123], [0.112, 3.842, 22.26], [9.008, 8.311, 14.924], [2.701, 5.594, 21.154], [1.257, 5.595, 22.678], [9.369, 0.346, 20.669], [1.289, 4.58, 14.383], [4.115, 7.34, 20.67], [6.51, 2.089, 22.68], [4.59, 7.541, 18.691], [2.708, 0.151, 17.128], [2.976, 2.272, 19.121], [9.614, 0.718, 18.561], [0.136, 4.413, 17.179], [10.23, 6.78, 14.551], [6.509, 3.887, 17.546], [2.954, 8.938, 19.05], [0.112, 7.342, 22.252], [7.935, 1.804, 18.987], [1.584, 7.343, 20.86], [4.067, 9.09, 22.627], [7.951, 9.091, 21.146], [1.4, 3.688, 18.464], [7.373, 8.34, 13.9], [6.835, 7.342, 20.859], [1.259, 9.089, 22.676], [1.769, 8.873, 17.254], [9.316, 9.093, 22.622], [4.066, 5.595, 22.632], [0.6, 7.158, 17.438], [5.924, 2.514, 13.309], [1.413, 1.125, 13.03], [5.374, 7.381, 14.997], [0.912, 9.935, 13.724], [8.071, 5.168, 11.448], [2.796, 3.475, 16.944], [7.069, 5.645, 17.518], [10.1, 2.134, 11.425], [5.471, 9.383, 18.682], [0.165, 9.469, 18.41], [8.53, 8.395, 16.821], [8.715, 1.585, 14.789]]}, "structure_after_r2SCAN": {"cell_angstrom": [10.5, 10.5, 28.0], "elements": "O O Si O O O O Si Si O O Si O O O Si O O Si Si Si O O Si O O O Si O O Si Si O O O O O Si Si O O O Si Si O O Si O O Si O O O O O O O O O Si O Si Si O O O O Si Si O O Si Hf O O O Hf Hf O O O Hf O Hf O Hf Hf O O Hf Hf O O O O Hf O O O O Hf Hf O Hf Hf O O O O O O O O O Hf Hf Hf Hf O O O O O Hf O O Hf O O O O Hf O O O Hf Hf O O O Hf O O O Ti O O Ti O O Ti O O O O Ti", "tags": "100010111010110001101101111100110011101101010001000101011110010100001000112212121111212222222122211212122112112211121222122111111112122211221221111111111111", "positions_angstrom": [[9.728, 6.282, 9.681], [0.514, 7.755, 8.114], [7.578, 5.099, 6.153], [5.448, 2.96, 7.507], [9.111, 10.347, 11.843], [6.96, 9.418, 5.936], [8.744, 7.767, 11.665], [9.318, 6.303, 11.226], [2.991, 0.326, 9.68], [1.35, 4.02, 5.568], [3.108, 6.658, 14.618], [0.034, 3.964, 6.553], [1.706, 0.944, 10.429], [5.307, 1.156, 12.59], [3.249, 5.728, 5.799], [6.077, 6.374, 8.406], [7.47, 6.648, 5.579], [1.885, 5.769, 9.58], [1.184, 2.037, 11.506], [3.808, 7.034, 6.563], [2.716, 4.738, 10.586], [7.95, 1.939, 12.956], [5.039, 7.69, 5.734], [8.727, 1.43, 11.642], [4.799, 9.044, 13.07], [7.669, 1.449, 10.406], [6.583, 9.548, 11.465], [6.493, 5.522, 11.515], [6.71, 7.757, 7.84], [0.316, 5.029, 7.744], [7.956, 0.375, 9.22], [5.154, 10.172, 11.938], [4.504, 6.445, 7.937], [2.979, 3.756, 7.64], [4.478, 3.308, 14.258], [1.853, 3.463, 11.165], [9.527, 3.552, 14.546], [4.164, 3.02, 8.464], [4.187, 7.086, 15.73], [0.514, 2.65, 18.867], [4.05, 3.232, 5.316], [5.982, 4.081, 12.108], [5.555, 2.891, 5.901], [8.15, 9.176, 11.23], [9.461, 0.794, 8.747], [3.743, 1.508, 8.872], [9.966, 0.881, 7.217], [8.218, 9.33, 9.629], [0.534, 10.145, 6.905], [2.902, 4.169, 6.048], [2.411, 9.718, 8.644], [6.105, 6.07, 10.011], [6.595, 4.036, 5.388], [0.088, 5.946, 12.111], [0.008, 2.388, 6.941], [1.373, 8.687, 12.733], [6.043, 6.695, 12.556], [2.961, 5.694, 11.892], [4.055, 10.186, 10.745], [0.559, 6.25, 8.755], [9.084, 4.483, 5.987], [7.044, 9.743, 17.791], [1.488, 8.949, 7.558], [4.021, 4.001, 9.826], [8.576, 0.774, 6.407], [6.12, 1.372, 5.726], [6.996, 5.216, 7.688], [7.029, 0.372, 6.662], [5.962, 7.982, 13.533], [2.605, 8.134, 6.672], [6.599, 0.377, 8.286], [6.583, 7.89, 6.215], [10.076, 5.314, 15.348], [5.266, 2.592, 17.92], [6.657, 6.237, 22.656], [1.738, 0.989, 20.85], [7.123, 2.542, 17.184], [2.849, 9.736, 21.132], [5.545, 6.306, 18.747], [9.515, 4.487, 20.651], [4.484, 5.617, 16.382], [1.612, 6.704, 13.073], [9.726, 10.372, 14.426], [4.532, 4.58, 18.354], [4.215, 2.739, 22.62], [4.058, 1.106, 18.528], [0.263, 0.985, 22.237], [4.268, 0.989, 20.656], [9.464, 2.738, 22.611], [2.852, 2.738, 21.14], [8.099, 6.236, 21.128], [9.462, 6.241, 22.607], [6.659, 9.732, 22.656], [6.893, 11.0, 16.823], [1.406, 2.737, 22.664], [5.514, 0.983, 22.241], [4.266, 4.486, 20.656], [9.131, 1.847, 16.6], [1.721, 9.692, 15.246], [6.985, 4.484, 20.849], [9.765, 8.281, 18.469], [5.512, 7.984, 22.234], [6.491, 8.196, 17.494], [5.513, 4.485, 22.242], [8.101, 2.736, 21.133], [3.681, 8.121, 16.877], [8.452, 6.589, 18.78], [1.736, 4.487, 20.85], [8.34, 6.401, 15.91], [8.207, 9.842, 18.993], [9.513, 7.985, 20.644], [6.985, 0.985, 20.846], [2.886, 5.792, 18.954], [7.034, 2.626, 15.075], [3.174, 4.516, 15.106], [0.26, 4.486, 22.239], [9.01, 8.494, 14.954], [2.849, 6.238, 21.134], [1.405, 6.239, 22.658], [9.517, 0.99, 20.649], [1.367, 4.91, 14.373], [4.263, 7.984, 20.65], [6.658, 2.733, 22.66], [4.739, 8.174, 18.662], [2.865, 0.77, 17.093], [3.109, 2.897, 19.109], [9.74, 1.319, 18.527], [0.135, 4.938, 17.137], [10.463, 7.181, 14.536], [6.761, 4.554, 17.426], [3.114, 9.564, 19.012], [0.26, 7.986, 22.231], [8.075, 2.44, 18.953], [1.732, 7.987, 20.839], [4.216, 9.734, 22.606], [8.099, 9.735, 21.126], [1.465, 4.296, 18.431], [7.415, 8.622, 13.836], [6.983, 7.986, 20.839], [1.407, 9.733, 22.656], [1.955, 9.468, 17.208], [9.464, 9.737, 22.601], [4.214, 6.239, 22.611], [0.831, 7.739, 17.536], [5.927, 2.714, 13.339], [1.434, 1.341, 12.971], [5.532, 7.541, 15.03], [0.995, 10.165, 13.702], [8.098, 5.296, 11.527], [2.762, 3.943, 16.922], [7.263, 6.31, 17.47], [10.074, 2.256, 11.371], [5.607, 10.033, 18.705], [0.335, 10.108, 18.329], [8.742, 8.957, 16.831], [8.788, 1.993, 14.742]]}, "run_times": ["melt and quench of 2 cells with the learned potential PET-MAD, 64 runs (156 atoms): 2,020 to 5,730 s each on 4 vCPUs (AMD EPYC, Intel Xeon).", "r²SCAN relaxation, 128 runs (156 atoms): 102 to 724 s each on 16 vCPUs (AMD EPYC, Intel Xeon).", "HSE06 single point, 4 runs (156 atoms): 364 to 575 s each on 16 vCPUs (AMD EPYC)."]}